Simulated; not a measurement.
{"formula": "Sn0.881Ge0.119O2", "space_group": "P4_2/mnm", "property": "random alloy", "of": {"alloy": "Sn1-xGexO2", "x": 0.119}, "method": {"name": "r²SCAN on a special quasirandom cell of 126 atoms, at 0 K and without the entropy of mixing; the gap is HSE06's without spin–orbit coupling, self-consistent on one k-point, plus what a dense mesh adds in the end members, and with degenerate band edges averaged", "program": "The DFT code, and icet 4.0 for the arrangement", "known_error": "In our tests on 31 oxides and halides of Zn, Cd, Ga, In, Ge, Sn or Sb, HSE06's gap was nearly always narrower than the measured one, by 0.55 eV on average; in 15 alloys, mostly of tetrahedral semiconductors, its bowing was 0.2 eV off on average."}, "notes": ["In our tests two codes' mixing energies differed by up to 1.3 meV per atom, which here would be 0.04 eV in the interaction parameter.", "The distances are means over each shared site's 6 nearest atoms.", "Our list of phases has no other structure of this formula, so none was compared."], "structure": {"cell": {"a": 4.719, "c": 3.163}, "sites": [[{"Sn": 0.881, "Ge": 0.119}, "2a", 0, 0, 0], ["O", "4f", 0.306, 0.306, 0]], "relaxed_in": "r²SCAN", "starting_structure": "one between the relaxed SnO2 and GeO2, both begun in the structure of SnO2, which is a measured one from the Crystallography Open Database"}, "values": {"band_gap_eV": 2.83, "band_gap_with_spin_orbit_eV": 2.84, "gap_type": "direct", "valence_top_at": "Γ", "conduction_bottom_at": "Γ", "bowing_at_this_x_eV": 1.14, "end_members_gaps_in_this_structure_eV": {"SnO2": 2.84, "GeO2": 3.74}, "mixing_energy_meV_per_atom": 17.2, "interaction_parameter_eV_per_shared_site": 0.491, "formation_energy_eV_per_atom": -1.846, "density_g_per_cm3": 6.85, "volume_Å3_per_atom": 11.74, "volume_above_vegards_law_percent": 0.1, "mean_nearest_neighbour_distances_Å": {"Sn–O": 2.06, "Ge–O": 1.93}}, "ground_state": {"method": "r²SCAN", "program": "dft", "energy_above_hull_meV_per_atom": 17}, "notes_on_the_results": {"notes": ["The structure is the supercell's average, in SnO2's symmetry, and the atoms lie up to 0.18 Å from its sites. A learned potential took the relaxation's first steps, and DFT finished it.", "The formation energy is relative to diamond Ge, grey Sn and O₂ molecules."]}, "run_times": {"this_property": ["r²SCAN single point, 7 runs (6 atoms): from 2 s (72 k-points) to 7 s (160 k-points, spin-polarised) on 4 vCPUs, summing to 30 s.", "r²SCAN relaxation, 2 runs (6 atoms, 4 steps): 6 s (175 k-points) and 8 s (160 k-points) on 4 vCPUs.", "r²SCAN relaxation (126 atoms, 2×2×2 k-mesh, 5 steps): 9.6 min on 16 vCPUs (AMD EPYC).", "r²SCAN single point with band energies, 6 runs (6 atoms): from 2 s (160 k-points, bands at 3 k-points) to 4 s (175 k-points, bands at 93 k-points) on 4 vCPUs, summing to 16 s.", "r²SCAN single point with band energies (126 atoms, 1 k-point, bands at 1 k-point): 67 s on 16 vCPUs (AMD EPYC).", "r²SCAN+SOC single point with band energies, 3 runs (6 atoms): from 9 s (21 k-points, bands at 1 k-point) to 10 s (72 k-points, bands at 9 k-points) on 4 vCPUs, summing to 28 s.", "The learned potential PET-MAD, first guess at the structure, which DFT may not use (6 atoms): 22 s on 4 vCPUs (Intel Xeon).", "The learned potential PET-MAD, relaxations of the shaken end members, with the choice of their supercell (126 atoms): 35 s on 4 vCPUs (Intel Xeon).", "HSE06 single point with band energies, 4 runs (6 atoms, bands at 1 k-point): from 12 s (200 k-points) to 17 s (175 k-points) on 16 vCPUs (AMD EPYC), summing to 57 s.", "icet and the learned potential PET-MAD, search for a special quasirandom structure, and its relaxation to start DFT from (126 atoms): 38 s on 4 vCPUs (Intel Xeon).", "HSE06 single point with unfolded bands (126 atoms, 1 k-point, bands at 1 k-point): 17 min on 16 vCPUs (AMD EPYC).", "Together these used 7.9 vCPU-hours.", "Of these, the runs added for a random alloy's supercell used 7.9 vCPU-hours.", "Its runs, timed or not, include those on its pure end members."]}}